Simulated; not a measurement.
{"film": "amorphous In–Ga–Zn oxide (In:Ga:Zn = 4:1:1)", "defect": "an added water molecule", "series": "Water molecules in amorphous In–Ga–Zn oxide (In:Ga:Zn = 4:1:1), from site to site", "method": "Plane-wave PAW DFT in our DFT code, at the one k-point (¼, ¼, ¼) and at the film's own fixed lattice. r²SCAN found the structures, with the middle of a smooth cutoff at 330 eV in the searches and then at 540 eV. HSE06, DD-PBE0 and HISS are single points at those structures, at 510 eV. DD-PBE0 has 1/ε∞ = 0.257 of exact exchange, by the film's calculated ε∞, and HISS is a double range-separated hybrid. An even number of electrons was relaxed without spin, and then tested for a lower magnetic state in r²SCAN, but not in the hybrids. \"HSE06, relaxed\" is no single point, but has each structure converged again in HSE06. At each charge DFT relaxed starting structures about the site. Where a first round of those gave a form of the wanted sort, with an even number of electrons, a learned potential proposed more. The lowest form of that sort was taken, which needn't be the lowest in the cell. Where hops were searched, it then settled, step by step, into any lower minimum that it reaches with its charge kept, either over less than 0.2 eV or, if that minimum is no hop away, by a way no higher than its lowest hop. The film wasn't annealed about it. Only the neutral molecule was searched, whole or split into two hydroxyls. For those, each H in turn was also tried on every O within 6 Å of the chosen one, so they needn't be neighbours. The first starts lay within about 3.5 Å of the chosen O, and were followed wherever they relaxed to. No dispersion correction was added, which would lower a molecule's energy in the film. Its turning and rattling are treated as harmonic vibrations, which is crude in a wide void. A formation energy counts from the free molecule at rest. The edges are from a 2×2×2 mesh through Γ. Electrons that spread over more than a quarter of the atoms are the band's, and give no value. Atoms' charges and spins, lengths and harmonic wavenumbers are r²SCAN's, the last with all but the defect's own atoms held. A free energy adds the ideal gases, those atoms' modes and an O₂'s spin states, less the chosen O's three modes for each O of the film that those atoms include or replace, and no other change in the film's vibrations or edges. To see whether the glass itself had relaxed, each of r²SCAN's forms was undone and relaxed, which can miss a gain. A form one hop away wasn't, and may include one. It's the end of a hop that was recorded, and others may end lower. In, Ga and Zn count as bonded to O, F or N within 2.65, 2.35 and 2.5 Å, and to Cl within 0.35 more. Two anions are bonded within 2.1 Å, or 2.3 with Cl. A metal's count of O leaves out an added O₂. Its bond to O is broken or made if it passes that length by 0.15 Å on both sides. Coordinates are in Å from the middle of the defect's anions, or from the O that has most of a lone hole, as are a form's distances to the chosen site and to other forms. The film's change leaves out any atom that is added or taken out, with its bonds.", "film's_making": "The film is modelled by 7 cubic, periodic and stoichiometric cells of 174 atoms, with no surface and no hydrogen of their own. A learned potential cooled each from a melt, at 10 K/ps from 1,900 to 700 K, at no pressure. 1 more of this film's cells was dropped for beginning to crystallise. r²SCAN relaxed the cells to zero pressure, though a cube keeps a shear stress of about 1 GPa, and aged them: it put a vacancy (neutral, and +2) or a proton at each O, or a hydride beside each metal atom, relaxed, undid that and relaxed again, and kept any form that was over 0.04 eV lower with no O–O or metal–metal bond. A wider search can still find lower ones. A sputtered or ALD film isn't made so, and its structure may differ.", "known_errors": "At 30 sites of ten such defects in three compositions, r²SCAN's search was repeated with up to twice the starts and other random shakes. Of their 55 forms, 51 kept their energy within 0.05 eV. The other four differed by 0.3 to 0.5 eV (20 to 35% of r²SCAN's mean gap), two each way, so a search can miss a lower form. In cells four times as large, relaxed again in r²SCAN at the lower cutoff and with no new search, 55 formation energies moved by 0.13 eV, and 39 levels by 0.12 (root mean squares; both about 9% of that gap). Those of charged added O, of two holes and of two trapped electrons moved by up to 0.5. At the same structures, 16 r²SCAN levels differed in VASP by 0.04 eV, and 47 formation energies by 0.08 (root mean squares; 3 and 6% of that gap).", "lab_check": "No energy or level of this defect in an amorphous film was compared with a measurement, so those and their trends with composition are unchecked. In crystals, the enthalpies of making Zn(OH)₂, GaOOH and In(OH)₃ from their metals' oxides and water vapour were compared with measured ones, at 298 K and with r²SCAN's harmonic modes. HSE06's were 20% off (0.14 eV for each H₂O; a root mean square), within our bar of 0.2 eV, DD-PBE0's 19%, HISS's 18% and r²SCAN's 6%. HSE06's changes between metals were off by 97% of the measured changes (0.2 eV), which misses our bar of 50%, mostly as it binds GaOOH's water too weakly. The other hybrids' were about as far off, and r²SCAN's by 25%.", "cell": {"atoms": "In48 Ga12 Zn12 O102", "side_Å": 13.24, "film's_density_g/cm³": 6.37}, "site": "cell 7, site 91, an O that was chosen beside its cell's widest void", "cell's_gap_eV": {"r²SCAN": 1.05, "HSE06": 2.12, "DD-PBE0": 2.87, "HISS": 3.0, "HSE06, relaxed": 2.22}, "charges": [{"charge": "0", "starting_structures": "169", "it_is": "two hydroxyls", "its_anions": [{"atom": "O", "its_metals_(and_how_many_O_each_has)": "Ga at 2.04 Å (5 O), In at 2.34 Å (5 O), In at 2.38 Å (6 O)", "Bader_charge_e": -1.31}, {"atom": "O", "its_metals_(and_how_many_O_each_has)": "In at 2.21 Å (6 O), In at 2.24 Å (6 O), In at 2.28 Å (6 O)", "Bader_charge_e": -1.26}], "hydrogen": [{"nearest_O_Å": 0.992, "next_O_Å": 1.82, "between_those_O_Å": 2.81, "nearest_O's_metals": "Ga at 2.04 Å (5 O), In at 2.34 Å (5 O), In at 2.38 Å (6 O)", "other_H_Å": 6.592, "Bader_charge_e": 0.61}, {"nearest_O_Å": 0.971, "next_O_Å": 2.15, "between_those_O_Å": 2.8, "nearest_O's_metals": "In at 2.21 Å (6 O), In at 2.24 Å (6 O), In at 2.28 Å (6 O)", "other_H_Å": 6.592, "Bader_charge_e": 0.59}], "from_the_chosen_site_Å": 5.17, "film's_change": {"furthest_move": "O by 1.09 Å", "move_over_0.5_Å": "5 O and 1 Zn", "bonds_broken": "3 In–O", "bonds_made": "3 In–O"}, "its_own_atoms'_wavenumbers_cm⁻¹": [3647, 3204, 1151, 914, 905, 629, 434, 376, 364, 352, 265, 258], "formation_energy_eV": {"r²SCAN": -1.49, "HSE06": -0.99, "DD-PBE0": -0.99, "HISS": -0.84, "HSE06, relaxed": -0.97}, "to_add_for_a_free_energy_eV": {"against": "0.01 bar of H₂O"}, "lowest_form_of_the_other_sort": {"it_is": "a whole molecule", "its_anions": [{"atom": "O", "its_metals_(and_how_many_O_each_has)": "Zn at 2.16 Å (5 O)", "Bader_charge_e": -1.24}], "hydrogen": [{"nearest_O_Å": 0.97, "next_O_Å": 2.04, "between_those_O_Å": 2.61, "nearest_O's_metals": "Zn at 2.16 Å (5 O)", "other_H_Å": 1.581, "Bader_charge_e": 0.61}, {"nearest_O_Å": 0.995, "next_O_Å": 1.74, "between_those_O_Å": 2.73, "nearest_O's_metals": "Zn at 2.16 Å (5 O)", "other_H_Å": 1.581, "Bader_charge_e": 0.63}], "from_the_chosen_site_Å": 2.73, "film's_change": {"furthest_move": "O by 0.37 Å"}, "atoms_within_3.5_Å_xyz": "O 0.00 0.00 0.00; H -0.31 -0.87 0.30; H 0.99 0.00 0.07; Zn -1.11 -0.22 -1.84; O -1.81 -1.71 -0.79; In -1.10 1.56 1.92; O 2.70 0.10 0.40; O 0.57 -0.30 2.72; O 0.58 2.58 1.11; O -1.82 2.26 0.03; O -0.24 1.61 -2.42; O 1.10 -2.85 -0.96; In -0.03 3.10 -0.87; Zn 2.31 -0.97 2.03; Zn -0.78 -3.27 -0.70", "its_own_atoms'_wavenumbers_cm⁻¹": [3663, 3138, 1605, 891, 634, 557, 318, 264, 147], "formation_energy_eV": {"r²SCAN": -0.59, "HSE06": -0.27, "DD-PBE0": -0.29, "HISS": -0.4, "HSE06, relaxed": -0.27}, "to_add_for_a_free_energy_eV": {"against": "0.01 bar of H₂O", "100 °C": 0.83}}}], "two_hydroxyls_over_the_whole_molecule_eV": {"r²SCAN": -0.91, "HSE06": -0.72, "DD-PBE0": -0.7, "HISS": -0.44, "HSE06, relaxed": -0.7}, "note_on_the_runs": "A run of rough relaxations has up to four, with the time of all and the steps of the longest.", "run_times": ["rough r²SCAN relaxations of a search, in our DFT code, 46 runs (174 to 177 atoms): 114 to 2,288 s each on 4 vCPUs (AMD EPYC, Intel Xeon).", "relaxations with a learned potential, and not DFT (177 atoms): 8 s on one shared H100.", "r²SCAN relaxation and single point, in our DFT code, 2 runs (177 atoms): 219 to 271 s each on 8 vCPUs (AMD EPYC).", "single points in HSE06, DD-PBE0, HISS, with the search for lower states, in our DFT code, 2 runs (177 atoms): 49 to 67 s each on one H100.", "HSE06 relaxation and single point, in our DFT code, 2 runs (177 atoms): 32 to 43 s each on one H100.", "r²SCAN force constants by finite differences, in our DFT code, 3 runs (174 to 177 atoms): 236 to 1,393 s each on 8 vCPUs (AMD EPYC, Intel Xeon).", "the molecule H₂O in each method, with its modes, in our DFT code (3 atoms): 562 s on 8 vCPUs (Intel Xeon).", "rough r²SCAN relaxations of a search, in our DFT code (174 atoms): 11 s on one H200.", "r²SCAN relaxation and single point, in our DFT code (174 atoms): 15 s on one H200.", "single points in HSE06, DD-PBE0, HISS, with the search for lower states, in our DFT code (174 atoms): 43 s on one H200.", "HSE06 relaxation and single point, in our DFT code (174 atoms): 33 s on one H200.", "single points in r²SCAN, HSE06, DD-PBE0, HISS, with the search for lower states, in our DFT code (174 atoms): 137 s on one H200.", "single points in HSE06, with the search for lower states, in our DFT code (174 atoms): 41 s on one H200."]}